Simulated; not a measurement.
{"formula": "BaPbAl4O8", "space_group": "Imm2", "property": "relaxed structure and formation energy", "method": {"name": "r²SCAN", "program": "dft", "known_error": "On oxides and halides in our tests, it missed measured formation enthalpies by 0.07 eV per atom and volumes by 1% on average. Its competing phases and elements may have used any of our builds. Put on one zero, their energies agreed within 0.13 meV per atom in nine of ten, but about one magnetic run in fifty ended in another state."}, "notes": ["A learned potential took the relaxation's first steps, and DFT finished it. No distortion of lower symmetry was looked for, except any that an order of spins or orbitals brings, so the crystal may be unstable against one.", "The values with spin–orbit coupling rest on a further run, with no atom moved. All the others leave it out. In our tests on four compounds of Pb, formation energies lay 0.12 eV per atom below measured enthalpies on average without the coupling, and 0.03 below with it.", "The hull is built from a list of measured and predicted phases of these elements, in the same method. Most of those were relaxed by a learned potential and then loosely by DFT, which in a few left the potential's cell as it was.", "Without spin–orbit coupling, which lowers free atoms of Tl, Pb, Bi and Po, the cohesive energy is too high.", "A label such as O1 counts that element's sites, in the structure's order.", "The formation energy is relative to bcc Ba, fcc Pb, fcc Al and O₂ molecules.", "Our list of phases has no other structure of this formula, so none was compared.", "The gap in r²SCAN is typically 20 to 30% too narrow, by our tests.", "With spin–orbit coupling a gap in r²SCAN is usually too narrow, so it needn't be nearer the real one than the gap without."], "values": {"formation_energy_eV_per_atom": -3.013, "energy_above_hull_meV_per_atom": 17, "cohesive_energy_eV_per_atom": 6.01, "band_gap_eV": 4.87, "gap_is_direct": false, "least_direct_gap_eV": 4.95, "density_g_per_cm3": 4.91, "volume_Å3_per_atom": 14.03, "magnetic_order": "none", "formation_energy_with_spin_orbit_eV_per_atom": -2.989, "band_gap_with_spin_orbit_eV": 4.36, "least_direct_gap_with_spin_orbit_eV": 4.39, "dimensions_of_bonding": 3, "is_polar": true, "nearest_neighbours_Å": {"Al–O": 1.75, "Pb–O": 2.52, "Ba–O": 2.81}, "neighbours": {"Ba": "10 O at 2.81 to 3.41 Å [4 more O at 3.98 Å]", "Pb": "6 O (2 at 2.52 and 4 at 2.66 Å) [PbO₆ trigonal prism; 2 more O at 3.07 Å]", "Al": "4 O (2 at 1.75 and 2 at 1.76 Å) [AlO₄ tetrahedron, angles 103 to 115°]", "O1": "2 Al at 1.76 Å (119° apart) and 2 Ba at 2.81 and 3.41 Å", "O2": "2 Al at 1.75 Å (152° apart), 1 Pb at 2.52 Å and 1 Ba at 3.09 Å", "O3": "2 Al at 1.75 and 1.76 Å (123° apart), 1 Pb at 2.66 Å and 1 Ba at 2.92 Å"}, "shortest_distances_of_other_pairs_Å": {"Al–Al": 3.04, "Pb–Al": 3.33, "Ba–Al": 3.53}, "lowest_mixture_of_other_formulas": [{"formula": "Ba2Al6O11", "space_group": "Pnnm", "share_of_atoms": 0.568, "formation_energy_eV_per_atom": -3.328, "structure_is_by_analogy": true}, {"formula": "Ba7Al64O103", "space_group": "P-62m", "share_of_atoms": 0.289, "formation_energy_eV_per_atom": -3.324, "structure_is_from": "the Materials Project"}, {"formula": "PbO", "space_group": "P4/nmm", "share_of_atoms": 0.143, "formation_energy_eV_per_atom": -1.248, "structure_is_from": "the Materials Project"}], "energy_above_that_mixture_meV_per_atom": 17}, "structure": {"cell": {"a": 8.387, "b": 9.204, "c": 5.088}, "sites": [["Ba", "2a", 0, 0, 0], ["Pb", "2b", 0, 0.5, 0.4438], ["Al", "8e", 0.2031, 0.335, 0.9668], ["O", "4c", 0.211, 0, 0.5719], ["O", "4d", 0, 0.3342, 0.0495], ["O", "8e", 0.2229, 0.3204, 0.6243]], "relaxed_in": "r²SCAN", "before_relaxation": {"source": "a calculated one, made by putting other elements into a structure from the Materials Project or the Crystallography Open Database and relaxing it with the learned potential PET-OMat", "space_group": "Imm2", "cell": {"a": 8.483, "b": 9.289, "c": 5.153}, "sites": [["Ba", "2a", 0, 0, 0], ["Pb", "2b", 0, 0.5, 0.4519], ["Al", "8e", 0.2027, 0.3349, 0.9757], ["O", "4c", 0.2122, 0, 0.5809], ["O", "4d", 0, 0.3335, 0.0574], ["O", "8e", 0.2225, 0.32, 0.6341]]}}, "notes_on_the_results": {"notes": ["Through its 10 O, Ba shares edges with 2 Ba, 2 Pb and 8 Al, and corners with 2 Pb and 4 Al. Through its 6 O, Pb shares edges with 2 Ba, and corners with 2 Ba and 12 Al. Through its 4 O, Al shares edges with 2 Ba, and corners with 1 Ba, 3 Pb and 4 Al (Al–O–Al 119 to 152°).", "No moments survive from a start with parallel spins.", "The band gap is indirect, from a point near k = (0, 0.66, 0) to the zone-boundary point k = (0.5, 0.5, 0). The least direct gap lies at the zone-boundary point k = (0.5, 0.5, 0). Here k is in the reciprocal axes of the conventional cell."]}, "run_times": {"relaxation_and_ground_state": ["r²SCAN single point, 3 runs (14 atoms): from 10 s (32 k-points) to 28 s (256 k-points) on 4 vCPUs (Intel Xeon), summing to 54 s.", "r²SCAN relaxation (14 atoms, 45 k-points, 5 steps): 17 s on 4 vCPUs (Intel Xeon).", "r²SCAN single point with band energies, 2 runs (14 atoms, 45 k-points): 16 s (bands at 23 k-points) and 47 s (bands at 72 k-points) on 4 vCPUs (Intel Xeon).", "r²SCAN+SOC single point with band energies, 2 runs (14 atoms, 32 k-points): 6 s (bands at 10 k-points) and 7 s (with a search for the band edges over many further k-points) on 16 vCPUs (AMD EPYC).", "Together these used 12 vCPU-minutes."]}}